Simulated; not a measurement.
{"formula": "BaAuInSn2", "space_group": "I4mm", "property": "orbital make-up of the electronic states", "method": {"name": "r²SCAN, with Löwdin's projections of the states", "program": "our DFT code", "known_error": "In our tests on 61 crystals, our DFT code and VASP agreed within 0.05 eV on a centre and 1 point on a share nine times in ten, but another choice of orbitals often changes a share by 10 to 60% of itself, and typically moves a centre by 0.1 eV, or by 0.3 for an early metal's d and 0.7 for a metal's p."}, "notes": ["Our DFT code projects the states on free atoms' orbitals, made orthogonal by Löwdin's method, and our own script averages over energy, so counts and shares are approximate.", "A shell's centre is the mean energy of the middle 80% of its filled states, over all its element's atoms, and its marks are the means around their 10% and 90% points. Its count includes its share of the bonds, so a formally empty shell has one too.", "Energies are from the Fermi level, and states are counted down to −12 eV, or −17 for Ba 5p, In 5s, In 5p, Sn 5s and Sn 5p. A shell may have gaps between its marks, so its centre is a mean and needn't be a level. Weight in a distant band can pull a mark far out, and the centre too.", "Densities of states are of both spins, and are converged to about 5%, except beside narrow peaks and in dips. Those at the Fermi level are averaged over about 0.1 eV, so beside a steep edge they take in its tail.", "The rest of the states lies in shells that aren't named, such as most elements' outer s, or in no orbital, as between the atoms. Most metals' empty p shells aren't projected on, so their neighbours' counts and shares take in part of that weight.", "The empty d shell of Ba is projected on for the shares, and not for the counts.", "The d shell of Ba is wide enough to take in part of the neighbours' states, so its weight at the Fermi level can be too high.", "These states are calculated without spin–orbit coupling, which would split Au 5d, Ba 5p, In 5p and Sn 5p."], "caution": "The crystal's structure or ground state is in some doubt; see the notes after the results.", "values": {"filled_shells": {"Ba 5p": {"electrons_per_atom": 6.0, "centre_eV": -14.09, "lower_mark_eV": -14.2, "upper_mark_eV": -13.8}, "Au 5d": {"electrons_per_atom": 9.6, "centre_eV": -4.99, "lower_mark_eV": -5.9, "upper_mark_eV": -3.8}, "In 5s": {"electrons_per_atom": 1.3, "centre_eV": -5.6, "lower_mark_eV": -9.1, "upper_mark_eV": -1.9}, "In 5p": {"electrons_per_atom": 2.4, "centre_eV": -3.09, "lower_mark_eV": -8.6, "upper_mark_eV": -0.6}, "Sn 5s": {"electrons_per_atom": 1.6, "centre_eV": -7.1, "lower_mark_eV": -9.6, "upper_mark_eV": -2.2}, "Sn 5p": {"electrons_per_atom": 2.9, "centre_eV": -2.88, "lower_mark_eV": -7.1, "upper_mark_eV": -0.6}}, "states_at_the_fermi_level_per_eV_per_atom": 0.35, "mean_states_per_eV_per_atom_in_ranges_from_the_fermi_level": {"−1.5 to 0 eV": 0.44, "−0.3 to 0 eV": 0.38, "0 to 0.3 eV": 0.33, "0 to 1.5 eV": 0.32}, "shares_at_the_fermi_level_percent": {"Sn 5p": 46, "In 5p": 17, "Ba 5d": 15, "Sn 5s": 8, "Au 5d": 5, "In 5s": 2, "the rest": 6}, "states_at_the_fermi_level_per_eV_per_atom_of_its_element": {"Ba 5d": 0.26, "Au 5d": 0.094, "In 5s": 0.035, "In 5p": 0.29, "Sn 5s": 0.07, "Sn 5p": 0.4}}, "structure": {"cell": {"a": 4.958, "c": 11.533}, "sites": [["Ba", "2a", 0, 0, 0], ["Au", "2a", 0, 0, 0.3697], ["In", "2a", 0, 0, 0.6045], ["Sn", "4b", 0, 0.5, 0.2542]], "relaxed_in": "r²SCAN", "starting_structure": "a calculated one from the Open Quantum Materials Database"}, "ground_state": {"method": "r²SCAN", "program": "our DFT code", "energy_above_hull_meV_per_atom": 9, "magnetic_order": "none"}, "notes_on_the_results": {"notes": ["Within 1.5 eV of the Fermi level the density of states, per eV and atom and averaged over about 0.1 eV, is highest (0.77) at the upper end of that range. Within 1.5 eV of the Fermi level it is lowest (0.25) at +1.10 eV.", "The remaining notes are on the crystal's structure and ground state.", "Another structure of this formula, one from Alexandria in space group Imm2, lies 6 meV per atom below the crystal."]}, "run_times": {"this_property": ["Our DFT code, r²SCAN single point with density of states, 2 runs (5 atoms, 8×8×8 k-mesh, 15×15×15 k-mesh for the density of states): 71 to 75 s each on 4 vCPUs (AMD EPYC).", "Of these, the runs added for the analysis of the shells (methods run: r²SCAN) used 4.7 vCPU-minutes.", "Of these, the runs added for the analysis of the Fermi level (methods run: r²SCAN) used 5.0 vCPU-minutes.", "A calculation may also rest on runs that weren't added for it."]}}